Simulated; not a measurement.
{"material": "amorphous SiO₂/largely crystalline HfO₂ with an oxide layer of 50% Dy and 50% W", "family": "dipole layers between amorphous silica and largely crystalline hafnia", "design": {"dopant": "Dy", "codopant": "W", "share": 50}, "added_cations_1e14_per_cm2": {"Dy": 3.63, "W": 3.63}, "method": "Learned potentials made this structure. NEP89 quenched the two films, and PET-MAD relaxed them, and then, with every mass set to 25 u, melted the middle of the stack at 5000 K, held it at 3200 K for 4.5 ps, cooled it to 1400 K in 9 ps and then to 100 K, and relaxed it. r²SCAN in our DFT code at 500 eV (PAW, Γ point, dipole correction) then relaxed it for up to 12 steps, towards 0.12 eV/Å. Atoms tagged 0 stayed where the potentials put them, and those tagged 2 moved as one body. The undoped stacks' and crystalline oxides' values were calculated beforehand in our DFT code, with the same PAW files. A threshold shift is the vacuum step of a blank, which is the same stack with a layer of HfO₂, less this stack's. The learned potential is poor for open 4f shells, so it melted Y in place of Dy, and only the DFT relaxation tells the two apart. There Dy is trivalent, with its 4f electrons held in the core, so their levels are left out of the gap.", "check_against_measurements": "This method missed its check: for six elements, differences between mean shifts were 0.32 V off, where 0.25 was allowed and predicting no change gives 0.44. That supports a large change's direction, and not its size. The other quantities are unchecked. Measured with Dy alone, in other stacks: about −0.25 V from a 1 nm cap, of which an unknown share reached the interface (Van Elshocht et al., Journal of Vacuum Science and Technology B 27, 209, 2009). No measured shift was compared for W.", "limits": "There is no silicon channel, gate metal or fixed charge, and the layer was put at the interface by hand. The potentials have no explicit long-range electrostatics. PET-MAD's energies favour large dipoles more than r²SCAN's do, so it probably exaggerates differences between layers. The slab's free faces can set its gap. The melt's height is fixed by an assumed volume for each oxide, which the added thickness mostly repeats.", "note": "This is one small glass. Its step scatters from glass to glass by 0.6 to 1.2 V, depending on the layer, so only the mean of many is a prediction. A state's shares are as our DFT code divides it among the atoms, and another division would give other shares.", "caution": "Some of these results are doubtful; see the notes after them.", "zero_of_the_shifts": "The blank only adds HfO₂ to HfO₂, which should shift nothing, yet its vacuum step lies 0.26 ± 0.05 V from that of the stack with no layer, for an unknown cause. So the zero of these shifts is unsure by about that much, and those from the blank were mostly more negative than the measured ones.", "threshold_shift_of_all_cells_V": {"mean": -0.297, "standard_error": 0.073, "cells": 128, "mean_from_the_stack_with_no_layer": -0.032}, "r2SCAN": {"vacuum_step_hafnia_less_silica_eV": -1.181, "slab_gap_eV": 2.444, "highest_filled_state_shares": {"Si": 0.0, "O": 0.96, "Hf": 0.04, "Dy": 0.0, "W": 0.0}, "lowest_empty_state_shares": {"Si": 0.01, "O": 0.4, "Hf": 0.01, "Dy": 0.01, "W": 0.57}, "threshold_shift_V": -0.671, "largest_force_left_eV_per_angstrom": 0.08, "dopants": {"Dy": {"effective_coordination_number": 5.46, "oxygen_bond_angstrom": 2.25, "share_of_its_oxygens_on_Si": 0.3, "share_of_its_oxygens_on_Hf": 0.5}, "W": {"effective_coordination_number": 4.65, "oxygen_bond_angstrom": 1.855, "share_of_its_oxygens_on_Si": 0.25, "share_of_its_oxygens_on_Hf": 0.45}}, "Si_O_Si_bridges": 43, "oxygens_on_one_Si": 10, "O_O_bonds": 0}, "structure_from_the_learned_potentials": {"cell_angstrom": [10.5, 10.5, 30.0], "elements": "Si Si Si O O O O O Si O O O O O O O O O Si O Si O O O Si O O O O O Si O Si O O Si Si O Si Si Si O O O Si O O O Si O O Si O Si Si O O O O O O O O Si O O O Si Si O Si Si Hf O O Hf Hf O Hf O O O O O O Hf O Hf O Hf Hf O O Hf Hf O O O O Hf O O Hf O O O O Hf Hf Hf O Hf O O O O O Hf O O O O O Hf O Hf Hf O Hf O O O Hf O Hf O O O O O Hf O O O Dy O O W O O O O Dy Dy O O O O O O O O O O O Dy W O W W", "tags": "10100011001001011011010010101011010110001111011001101101000110010101100012212221222112122222121212221112112111221111212111212122111122222121112111111111111111111111111111", "positions_angstrom": [[5.12, 9.365, 10.726], [5.356, 6.507, 5.986], [5.507, 1.61, 9.315], [4.18, 5.397, 5.825], [1.628, 4.806, 5.753], [1.114, 8.47, 7.92], [4.83, 2.514, 10.457], [5.04, 4.009, 12.552], [8.049, 5.33, 6.198], [6.78, 2.412, 8.651], [0.341, 1.661, 12.575], [6.089, 2.103, 6.134], [2.906, 4.525, 8.049], [2.984, 2.286, 12.362], [0.042, 10.028, 6.121], [8.307, 2.155, 12.669], [6.887, 7.919, 14.328], [6.75, 5.894, 5.393], [2.892, 5.61, 9.349], [5.718, 9.388, 12.257], [1.043, 8.726, 6.328], [5.588, 8.072, 9.86], [2.514, 9.02, 5.768], [9.442, 9.755, 8.454], [0.423, 1.823, 9.615], [4.476, 9.098, 7.672], [3.511, 9.226, 10.736], [7.927, 3.803, 6.706], [2.069, 10.277, 12.521], [8.487, 1.21, 6.903], [0.177, 4.816, 10.592], [1.709, 1.149, 10.338], [0.017, 8.71, 9.078], [10.334, 5.188, 12.145], [3.513, 2.834, 6.112], [1.808, 1.26, 11.971], [9.37, 1.256, 11.946], [0.571, 7.324, 5.667], [4.574, 1.642, 6.485], [4.758, 7.742, 8.506], [4.555, 2.562, 12.045], [9.533, 1.332, 10.333], [5.775, 0.171, 10.017], [5.414, 1.462, 12.85], [0.358, 5.767, 6.106], [0.625, 3.349, 10.113], [0.842, 9.076, 10.424], [5.62, 6.753, 7.569], [9.351, 6.058, 8.632], [1.423, 5.72, 10.062], [9.236, 4.992, 9.822], [4.083, 9.208, 6.091], [3.911, 5.436, 10.653], [9.368, 5.922, 13.246], [9.804, 0.37, 7.325], [9.606, 7.435, 9.413], [4.896, 7.964, 5.367], [0.142, 5.61, 7.727], [4.504, 1.344, 8.09], [8.952, 10.15, 12.265], [2.745, 5.108, 13.077], [0.369, 1.413, 8.03], [4.37, 0.25, 5.667], [4.117, 5.336, 12.303], [9.456, 5.36, 5.371], [1.941, 7.719, 12.45], [3.315, 7.041, 8.672], [2.072, 8.985, 11.514], [5.606, 0.0, 13.467], [8.207, 6.273, 7.518], [3.06, 4.377, 6.426], [7.349, 2.369, 7.115], [2.91, 7.671, 19.45], [9.841, 5.155, 24.577], [6.344, 7.962, 24.632], [7.956, 2.299, 20.59], [1.094, 9.113, 24.201], [9.843, 10.405, 24.578], [8.092, 3.863, 24.206], [6.285, 1.202, 21.043], [1.093, 7.644, 22.811], [1.091, 5.119, 22.619], [2.842, 5.156, 24.573], [2.934, 8.564, 17.566], [6.236, 5.117, 18.802], [2.843, 1.28, 23.103], [7.993, 2.229, 18.6], [8.095, 9.112, 24.206], [6.34, 2.713, 24.633], [6.342, 1.276, 23.108], [1.092, 3.864, 24.201], [8.09, 2.392, 22.819], [2.813, 4.152, 20.107], [2.844, 6.53, 23.103], [7.885, 5.47, 20.179], [4.601, 10.369, 22.62], [6.095, 10.433, 18.905], [2.844, 7.966, 24.628], [4.598, 5.12, 22.621], [4.593, 3.863, 24.203], [1.296, 6.209, 19.102], [4.362, 0.396, 17.017], [10.03, 7.576, 19.16], [8.093, 7.642, 22.817], [9.044, 1.441, 16.307], [3.651, 7.89, 14.996], [8.092, 5.116, 22.623], [9.764, 2.739, 17.764], [0.781, 4.757, 20.479], [4.727, 0.006, 20.485], [4.595, 7.644, 22.815], [9.84, 1.277, 23.106], [4.672, 8.625, 19.815], [9.783, 1.223, 20.981], [0.985, 3.756, 18.472], [6.218, 6.391, 21.027], [8.092, 10.367, 22.623], [9.087, 5.953, 16.4], [6.342, 5.154, 24.58], [7.924, 7.527, 19.344], [0.463, 1.155, 18.306], [3.2, 6.491, 21.042], [1.091, 10.369, 22.619], [5.778, 4.578, 16.969], [9.846, 7.965, 24.629], [6.53, 8.561, 18.337], [4.596, 9.113, 24.204], [1.09, 2.392, 22.812], [0.742, 0.176, 20.089], [4.688, 5.484, 15.531], [10.048, 7.629, 17.138], [9.859, 6.331, 20.894], [6.344, 6.527, 23.107], [4.593, 2.394, 22.813], [9.842, 6.528, 23.105], [6.343, 10.403, 24.582], [2.844, 10.406, 24.571], [1.305, 8.669, 20.043], [2.841, 2.716, 24.627], [3.871, 5.986, 18.588], [4.753, 5.092, 20.471], [2.844, 0.672, 20.573], [9.843, 2.715, 24.63], [1.839, 10.19, 15.828], [6.783, 0.982, 17.105], [7.06, 6.055, 16.22], [5.431, 8.094, 16.627], [8.29, 8.999, 13.544], [4.495, 10.175, 14.559], [9.482, 9.14, 14.764], [7.743, 9.524, 17.121], [8.227, 5.001, 13.86], [8.251, 2.982, 14.611], [1.933, 6.584, 14.244], [8.826, 7.41, 12.699], [2.011, 5.455, 16.522], [9.586, 4.004, 16.176], [9.061, 5.458, 18.368], [10.254, 6.326, 14.582], [6.582, 3.006, 16.122], [9.789, 9.56, 19.082], [3.912, 3.636, 17.478], [4.957, 6.531, 13.161], [7.097, 10.448, 14.167], [6.667, 3.819, 20.762], [10.0, 9.98, 16.899], [2.553, 4.7, 18.012], [9.448, 3.808, 20.374], [5.352, 7.078, 14.985], [3.468, 9.625, 16.167]]}, "structure_after_r2SCAN": {"cell_angstrom": [10.5, 10.5, 30.0], "elements": "Si Si Si O O O O O Si O O O O O O O O O Si O Si O O O Si O O O O O Si O Si O O Si Si O Si Si Si O O O Si O O O Si O O Si O Si Si O O O O O O O O Si O O O Si Si O Si Si Hf O O Hf Hf O Hf O O O O O O Hf O Hf O Hf Hf O O Hf Hf O O O O Hf O O Hf O O O O Hf Hf Hf O Hf O O O O O Hf O O O O O Hf O Hf Hf O Hf O O O Hf O Hf O O O O O Hf O O O Dy O O W O O O O Dy Dy O O O O O O O O O O O Dy W O W W", "tags": "10100011001001011011010010101011010110001111011001101101000110010101100012212221222112122222121212221112112111221111212111212122111122222121112111111111111111111111111111", "positions_angstrom": [[5.198, 9.365, 10.693], [5.356, 6.507, 5.986], [5.514, 1.591, 9.306], [4.18, 5.397, 5.825], [1.628, 4.806, 5.753], [1.114, 8.47, 7.92], [4.718, 2.396, 10.443], [5.006, 3.884, 12.494], [8.049, 5.33, 6.198], [6.78, 2.412, 8.651], [0.186, 1.544, 12.534], [6.089, 2.103, 6.134], [2.906, 4.525, 8.049], [2.894, 2.179, 12.41], [0.042, 10.028, 6.121], [8.137, 2.061, 12.408], [6.845, 7.797, 14.195], [6.75, 5.894, 5.393], [2.903, 5.597, 9.318], [5.917, 9.325, 12.181], [1.043, 8.726, 6.328], [5.598, 8.047, 9.849], [2.514, 9.02, 5.768], [9.442, 9.755, 8.454], [0.439, 1.799, 9.596], [4.476, 9.098, 7.672], [3.589, 9.329, 10.81], [7.927, 3.803, 6.706], [1.948, 10.188, 12.542], [8.487, 1.21, 6.903], [0.211, 4.773, 10.525], [1.67, 1.095, 10.369], [0.017, 8.71, 9.078], [10.341, 5.075, 12.081], [3.513, 2.834, 6.112], [1.701, 1.174, 12.003], [9.249, 1.15, 11.792], [0.571, 7.324, 5.667], [4.574, 1.642, 6.485], [4.758, 7.742, 8.506], [4.457, 2.446, 12.032], [9.513, 1.315, 10.215], [5.864, 0.149, 9.966], [5.334, 1.342, 12.806], [0.358, 5.767, 6.106], [0.671, 3.319, 10.056], [0.88, 9.056, 10.4], [5.62, 6.753, 7.569], [9.351, 6.058, 8.632], [1.444, 5.705, 10.039], [9.253, 4.964, 9.793], [4.083, 9.208, 6.091], [3.979, 5.351, 10.537], [9.311, 5.82, 13.094], [9.804, 0.37, 7.325], [9.606, 7.432, 9.416], [4.896, 7.964, 5.367], [0.142, 5.61, 7.727], [4.504, 1.344, 8.09], [8.8, 10.053, 12.05], [2.713, 4.966, 12.856], [0.369, 1.413, 8.03], [4.37, 0.25, 5.667], [4.122, 5.22, 12.174], [9.456, 5.36, 5.371], [2.039, 7.616, 12.308], [3.315, 7.041, 8.672], [2.112, 8.953, 11.484], [5.614, -0.101, 13.411], [8.207, 6.273, 7.518], [3.06, 4.377, 6.426], [7.349, 2.369, 7.115], [2.866, 7.312, 19.116], [9.784, 4.749, 24.199], [6.288, 7.556, 24.254], [7.888, 1.91, 20.218], [1.038, 8.707, 23.824], [9.786, 9.999, 24.2], [8.035, 3.456, 23.828], [6.232, 0.822, 20.676], [1.036, 7.237, 22.433], [1.035, 4.712, 22.241], [2.785, 4.749, 24.195], [2.797, 8.279, 17.287], [6.174, 4.7, 18.447], [2.786, 0.873, 22.725], [7.893, 1.834, 18.235], [8.038, 8.706, 23.828], [6.283, 2.306, 24.255], [6.285, 0.87, 22.73], [1.036, 3.457, 23.823], [8.034, 1.985, 22.442], [2.767, 3.786, 19.712], [2.787, 6.123, 22.725], [7.826, 5.109, 19.821], [4.545, 9.962, 22.242], [6.037, 10.129, 18.537], [2.787, 7.559, 24.25], [4.542, 4.713, 22.243], [4.537, 3.457, 23.825], [1.251, 5.843, 18.74], [4.198, 0.16, 16.81], [9.978, 7.221, 18.831], [8.037, 7.236, 22.439], [9.021, 1.163, 15.992], [3.6, 7.663, 14.803], [8.035, 4.71, 22.245], [9.7, 2.415, 17.49], [0.738, 4.381, 20.103], [4.656, -0.328, 20.106], [4.539, 7.237, 22.437], [9.784, 0.871, 22.728], [4.619, 8.287, 19.484], [9.718, 0.855, 20.626], [0.943, 3.423, 18.088], [6.141, 6.014, 20.645], [8.036, 9.96, 22.245], [8.978, 5.685, 16.066], [6.286, 4.747, 24.202], [7.887, 7.211, 19.098], [0.397, 0.832, 18.019], [3.142, 6.098, 20.676], [1.035, 9.962, 22.241], [5.658, 4.241, 16.625], [9.789, 7.558, 24.251], [6.524, 8.266, 18.072], [4.54, 8.707, 23.826], [1.034, 1.986, 22.434], [0.69, -0.2, 19.776], [4.586, 5.256, 15.244], [9.987, 7.323, 16.829], [9.819, 5.914, 20.54], [6.288, 6.12, 22.729], [4.537, 1.987, 22.436], [9.786, 6.122, 22.727], [6.287, 9.997, 24.204], [2.788, 9.999, 24.194], [1.267, 8.289, 19.733], [2.784, 2.309, 24.249], [3.82, 5.637, 18.208], [4.707, 4.694, 20.11], [2.778, 0.336, 20.254], [9.787, 2.308, 24.252], [1.721, 9.931, 15.559], [6.74, 0.622, 16.695], [6.895, 5.85, 15.971], [5.335, 7.902, 16.431], [8.158, 8.848, 13.302], [4.456, 9.934, 14.379], [9.399, 8.985, 14.463], [7.746, 9.188, 16.845], [8.235, 4.88, 13.815], [8.254, 2.727, 14.405], [1.886, 6.407, 14.051], [8.707, 7.25, 12.475], [1.952, 5.14, 16.15], [9.554, 3.75, 15.934], [8.962, 5.206, 18.033], [10.201, 6.278, 14.386], [6.538, 2.723, 15.784], [9.754, 9.209, 18.776], [3.827, 3.284, 17.075], [4.979, 6.419, 12.973], [7.072, 10.387, 14.167], [6.62, 3.441, 20.413], [9.983, 9.681, 16.609], [2.49, 4.369, 17.631], [9.409, 3.403, 19.883], [5.323, 6.856, 14.824], [3.35, 9.384, 15.936]]}, "notes_on_the_results": {"known_limit": "Where our DFT code holds a lanthanide's 4f shell in the core, it uses pslibrary's PAW files with an added f projector. That projector was set by agreement with VASP, so a repeat in VASP isn't wholly independent. "}, "run_times": ["melt and quench of 2 cells with the learned potential PET-MAD, 64 runs (170 atoms): 2,054 to 5,430 s each on 4 vCPUs (AMD EPYC, Intel Xeon).", "r²SCAN relaxation in our DFT code, 128 runs (170 atoms): 115 to 960 s each on 16 vCPUs (AMD EPYC, Intel Xeon).", "HSE06 single point in our DFT code, 4 runs (170 atoms): 704 to 1,156 s each on 16 vCPUs (AMD EPYC, Intel Xeon)."]}